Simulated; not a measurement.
{"formula": "NaTl3Mo2O8", "space_group": "P-3m1", "property": "orbital make-up of the electronic states", "method": {"name": "r²SCAN, with Löwdin's projections of the states", "program": "our DFT code", "known_error": "In our tests on 61 crystals, our DFT code and VASP agreed within 0.05 eV on a centre and 1 point on a share nine times in ten, but another choice of orbitals often changes a share by 10 to 60% of itself, and typically moves a centre by 0.1 eV, or by 0.3 for an early metal's d and 0.7 for a metal's p."}, "notes": ["Our DFT code projects the states on free atoms' orbitals, made orthogonal by Löwdin's method, and our own script averages over energy, so counts and shares are approximate.", "A shell's centre is the mean energy of the middle 80% of its filled states, over all its element's atoms, and its marks are the means around their 10% and 90% points. Its count includes its share of the bonds, so a formally empty shell has one too.", "What a shell has below the lowest energy that is counted, as in the 2s bands of N, O and F, is left out, so its count can be short.", "Energies are from the valence-band top, and states are counted down to −12 eV, or −17 for Tl 6s. A shell may have gaps between its marks, so its centre is a mean and needn't be a level. Weight in a distant band can pull a mark far out, and the centre too.", "The shares of the highest filled and the lowest empty state are means over any states that are degenerate with them. Those within 0.3 eV can differ, since a flatter band nearby can outweigh that state.", "The rest of the states lies in shells that aren't named, such as most elements' outer s, or in no orbital, as between the atoms. Most metals' empty p shells aren't projected on, so their neighbours' counts and shares take in part of that weight.", "These states are calculated without spin–orbit coupling, which would split Tl 6p.", "The remaining notes are on the crystal's structure and ground state.", "In a wide-gap oxide of Ti, V, Nb, Ta, Mo or W, the gap in r²SCAN is typically 0 to 15% below the measured edge of absorption, by our tests.", "With spin–orbit coupling a gap in r²SCAN is usually too narrow, so it needn't be nearer the real one than the gap without."], "structure": {"cell": {"a": 6.076, "c": 7.774}, "sites": [["Na", "1a", 0, 0, 0], ["Tl", "1b", 0, 0, 0.5], ["Tl", "2d", "1/3", "2/3", 0.166], ["Mo", "2d", "1/3", "2/3", 0.7136], ["O", "2d", "1/3", "2/3", 0.4865], ["O", "6i", 0.175, 0.825, 0.7918]], "relaxed_in": "r²SCAN", "starting_structure": "a calculated one from the Alexandria database"}, "values": {"filled_shells": {"Tl 6s": {"electrons_per_atom": 1.9, "centre_eV": -2.7, "lower_mark_eV": -5.2, "upper_mark_eV": -0.5}, "Tl 6p": {"electrons_per_atom": 0.5, "centre_eV": -2.98, "lower_mark_eV": -4.8, "upper_mark_eV": -1.2}, "Mo 4d": {"electrons_per_atom": 3.5, "centre_eV": -4.08, "lower_mark_eV": -5.1, "upper_mark_eV": -3.0}, "O 2p": {"electrons_per_atom": 4.8, "centre_eV": -2.33, "lower_mark_eV": -4.5, "upper_mark_eV": -1.0}}, "shares_within_0.3_eV_of_the_valence_band_top_percent": {"O 2p": 59, "Tl 6s": 36, "Mo 4d": 2, "Tl 6p": 1, "the rest": 2}, "shares_within_0.3_eV_of_the_conduction_band_bottom_percent": {"Mo 4d": 45, "Tl 6p": 27, "O 2p": 22, "the rest": 5}, "shares_of_the_highest_filled_state_percent": {"O 2p": 60, "Tl 6s": 38, "the rest": 2}, "shares_of_the_lowest_empty_state_percent": {"Mo 4d": 53, "Tl 6p": 27, "O 2p": 19, "the rest": 1}}, "ground_state": {"method": "r²SCAN", "program": "our DFT code", "energy_above_hull_meV_per_atom": 0, "magnetic_order": "none"}, "run_times": {"this_property": ["Our DFT code, r²SCAN single point with density of states (14 atoms, 100 k-points, 847-point k-mesh for the density of states): 13 s on 16 vCPUs (Intel Xeon)."]}}